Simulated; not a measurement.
{"material": "Fm-3m NbN(100) on Fm-3m Rh₂P(100)", "family": "joints between two conductors", "design": {"substrate": "Rh2P", "film": "NbN", "fit": 1}, "method": "One abrupt interface between two stoichiometric slabs in vacuum, at 0 K, with the film strained to the substrate. Indices are on the axes of each space group's standard setting. Each crystal was relaxed beforehand in r²SCAN+rVV10 in VASP. The learned potential PET-MAD ranked its faces and endings, and with D3 chose the arrangement, and but for magnetic metals and some other magnets set the film's thinning and inner displacements and each slab's far face, which DFT holds as they are. r²SCAN+rVV10 in our DFT code (PAW, 480 eV, dipole correction) relaxed up to 6 Å on each side of the interface, and the same atoms of each slab alone, for up to three pairs of endings. The values are those of the pair with the highest work of separation less the cost of its two cuts, which is the potential's less what the bare slabs gain in DFT.", "check_against_measurements": {"summary": "The works were compared with published values for 30 pairs. The 6 pairs of solid elements, whose values rest on estimated surface energies, were 0.27 J/m² off (root mean square), but the 24 of a metal on a carbide, nitride or boride, mostly measured as liquid drops and then raised by 28% (the median by which the solid metals' calculated surface energies exceed their liquids' measured surface tensions), were 1.3 J/m² too high on average, and their differences hardly beat predicting none (1.15 against 1.26 J/m²). The work functions of 41 faces, nearly all of elements, were 0.31 eV off, and 0.11 eV too low on average. Works between other compounds, and the distance, are unchecked. About a fifth of the library was added after this comparison: most of its magnets, ordered alloys and semimetals, every crystal of over 24 atoms, and those with Pr, Nd or a noble gas.", "properties": {"work of separation": {"bar": "missed, with an error in a change of 1.18 J/m², against a bar of 0.45 and 1.44 for predicting no change", "least_change_taken_as_resolved": "1.45 J/m²"}, "contact potential": {"bar": "missed, with an error in a change of 0.41 eV, against a bar of 0.30 and 0.82 for predicting no change", "least_change_taken_as_resolved": "0.45 eV"}}}, "warnings": ["Nothing tests how far the two crystals would react in time, or whether this interface could be grown. Other faces, endings or oxygen contents can give very different values."], "substrate": {"formula": "Rh2P", "space_group": "Fm-3m", "lattice_lengths_A": [5.498, 5.498, 5.498], "face": "(100)", "cells_in_the_ending": 1, "outer_planes_before_relaxing": "Rh₂, P at 1.4 Å, Rh₂ at 2.7 Å", "on_the_relaxed_bare_face": "each element's outermost atom lies at a depth of 0.0 Å for Rh and 1.3 Å for P", "bare_work_function_eV": 4.63}, "film": {"formula": "NbN", "space_group": "Fm-3m", "lattice_lengths_A": [4.404, 4.404, 4.404], "face": "(100)", "cells_in_the_ending": 1, "outer_planes_before_relaxing": "NbN, NbN at 2.2 Å", "on_the_relaxed_bare_face": "each element's outermost atom lies at a depth of 0.0 Å for N and 0.4 Å for Nb", "note": "The lattice lengths are the unstrained crystal's, and the bare levels the strained film's.", "bare_work_function_eV": 3.28}, "fit": "8 cells of NbN(100) on 5 of Rh₂P(100), with [010] along [01-3], in 75.6 Å² and 171 atoms; the film is strained by −1.3% and −1.3% in the plane and +0.7% along its normal", "values": {"work_of_separation_J_per_m2": 3.3, "shortest_distance_across_A": 2.28, "contact_potential_eV": -1.35}, "standard_errors": {}, "definitions": {"work_of_separation_J_per_m2": "The energy to part the interface into two relaxed slabs, with the film still strained.", "shortest_distance_across_A": "The shortest distance between an atom of the substrate and one of the film.", "contact_potential_eV": "The film's work function less the substrate's, on the bare faces that join."}, "search": ["the learned potential PET-MAD, with D3's dispersion, relaxed 32 placings of 2 pairs of endings, and has a work of separation of 3.37 J/m² for this one", "Rh₂P ends, before relaxing and in one cell of its face, in Rh₂, P at 1.4 Å, Rh₂ at 2.7 Å", "NbN ends, before relaxing and in one cell of its face, in NbN, NbN at 2.2 Å"], "other_endings": [], "bonding": "shortest distance across 2.28 Å (N–Rh, the film's atom first); contacts within 1.17 times their covalent radii and 0.7 Å of both atoms' shortest: N–Rh 5.3 per nm² at 2.28–2.34 Å, Nb–Rh 23.8 per nm² at 2.40–3.09 Å", "structure": {"cell_A": [[3.888, 7.775, 0.0], [-7.775, 3.888, 0.0], [0.0, 0.0, 40.32]], "symbols": "P Rh Rh P Rh Rh P Rh Rh P Rh Rh P Rh Rh P Rh Rh P Rh Rh P Rh Rh P Rh Rh P Rh Rh P Rh Rh P Rh Rh P Rh Rh P Rh Rh P Rh Rh P Rh Rh P Rh Rh P Rh Rh P Rh Rh P Rh Rh P Rh Rh P Rh Rh P Rh Rh P Rh Rh P Rh Rh Nb N Nb N Nb N Nb N Nb N Nb N Nb N Nb N Nb N Nb N Nb N Nb N Nb N Nb N Nb N Nb N Nb N Nb N Nb N Nb N Nb N Nb N Nb N Nb N Nb N Nb N Nb N Nb N Nb N Nb N Nb N Nb N Nb N Nb N Nb N Nb N Nb N Nb N Nb N Nb N Nb N Nb N Nb N Nb N Nb N Nb N Nb N Nb N", "substrate_atoms": 75, "positions_from_the_learned_potential_A": [[-1.94, 5.83, 7.26], [-3.89, 5.83, 8.47], [-1.94, 7.78, 8.47], [-3.89, 3.89, 9.85], [-1.94, 3.89, 11.22], [-3.89, 5.83, 11.22], [-1.94, 5.83, 12.58], [-3.89, 5.83, 13.95], [-1.94, 3.89, 13.95], [-3.88, 3.9, 15.32], [-1.93, 3.9, 16.66], [-0.0, 5.84, 16.76], [-1.93, 5.86, 18.11], [-3.88, 5.88, 19.37], [-2.13, 3.86, 19.38], [-1.94, 9.72, 7.26], [-3.89, 9.72, 8.47], [-5.83, 3.89, 8.47], [-3.89, 7.78, 9.85], [-1.94, 7.77, 11.22], [-3.89, 9.72, 11.22], [-1.94, 9.72, 12.58], [-3.89, 9.72, 13.95], [-1.94, 7.78, 13.95], [-3.89, 7.76, 15.32], [-1.94, 7.78, 16.76], [-3.88, 1.96, 16.64], [-1.95, 9.73, 18.03], [-3.83, 9.83, 19.36], [-1.87, 7.77, 19.61], [-5.83, 5.83, 7.26], [0.0, 1.94, 8.47], [-5.83, 7.78, 8.47], [-7.77, 3.89, 9.85], [-5.83, 3.89, 11.22], [-0.0, 1.94, 11.22], [-5.83, 5.83, 12.58], [0.0, 1.94, 13.95], [-5.83, 3.89, 13.95], [-7.77, 3.89, 15.32], [-5.84, 3.89, 16.76], [-3.88, 5.83, 16.68], [-5.84, 5.81, 18.1], [-0.04, 2.07, 19.5], [-5.86, 3.94, 19.63], [1.94, 5.83, 7.26], [0.0, 5.83, 8.47], [1.95, 7.78, 8.47], [0.0, 3.89, 9.85], [-5.83, 7.77, 11.22], [-0.0, 5.83, 11.22], [1.94, 5.83, 12.58], [-0.0, 5.83, 13.95], [1.94, 3.89, 13.95], [0.0, 3.89, 15.32], [1.93, 3.87, 16.65], [-3.9, 9.71, 16.65], [1.94, 5.83, 18.04], [0.01, 5.71, 19.61], [-5.67, 7.81, 19.36], [-1.94, 1.94, 7.26], [-3.89, 1.94, 8.47], [-1.94, 3.89, 8.47], [0.0, 7.78, 9.85], [1.94, 7.77, 11.22], [-0.0, 9.72, 11.22], [-1.94, 1.94, 12.58], [-3.89, 1.94, 13.95], [1.94, 7.78, 13.95], [-0.01, 7.78, 15.32], [1.94, 7.78, 16.65], [0.0, 1.94, 16.71], [-1.93, 1.95, 18.03], [-0.03, 9.62, 19.33], [1.96, 7.78, 19.34], [-4.27, 7.31, 32.77], [1.56, 4.4, 33.06], [1.55, 4.4, 30.85], [-4.29, 7.32, 30.64], [-4.29, 7.32, 28.47], [1.55, 4.4, 28.47], [1.61, 4.53, 26.2], [-4.34, 7.2, 26.38], [-4.25, 7.39, 24.19], [1.5, 4.35, 23.96], [1.52, 4.44, 21.65], [-4.28, 7.37, 22.07], [-6.22, 3.43, 32.77], [-0.39, 0.51, 33.06], [-0.4, 0.51, 30.85], [-6.23, 3.43, 30.64], [-6.23, 3.43, 28.47], [-0.4, 0.52, 28.47], [-0.34, 0.63, 26.17], [-6.29, 3.32, 26.33], [-6.2, 3.51, 24.14], [-0.42, 0.45, 23.89], [-0.41, 0.39, 21.47], [-6.2, 3.46, 21.83], [-3.3, 4.4, 32.77], [-5.24, 5.37, 33.06], [-5.26, 5.37, 30.85], [-3.31, 4.4, 30.64], [-3.31, 4.4, 28.47], [-5.26, 5.38, 28.47], [-5.32, 5.28, 26.18], [-3.26, 4.55, 26.38], [-3.35, 4.34, 24.18], [-5.23, 5.44, 23.92], [-5.23, 5.5, 21.64], [-3.32, 4.37, 22.06], [-0.39, 5.37, 32.77], [-2.33, 6.34, 33.06], [-2.34, 6.35, 30.85], [-0.4, 5.37, 30.64], [-0.4, 5.38, 28.47], [-2.34, 6.35, 28.47], [-2.28, 6.47, 26.17], [-0.45, 5.27, 26.33], [-0.37, 5.46, 24.15], [-2.37, 6.3, 23.9], [-2.4, 6.23, 21.61], [-0.39, 5.43, 21.82], [-1.36, 8.29, 32.77], [-3.3, 9.26, 33.06], [-3.31, 9.26, 30.85], [-1.37, 8.29, 30.64], [-1.37, 8.29, 28.47], [-3.31, 9.26, 28.47], [-3.38, 9.18, 26.19], [-1.32, 8.43, 26.32], [-1.41, 8.23, 24.13], [-3.29, 9.34, 23.94], [-3.36, 9.18, 21.64], [-1.42, 8.28, 21.83], [-2.33, 1.48, 32.77], [-4.27, 2.46, 33.06], [-4.29, 2.46, 30.85], [-2.34, 1.49, 30.64], [-2.34, 1.49, 28.47], [-4.29, 2.46, 28.47], [-4.23, 2.58, 26.19], [-2.4, 1.38, 26.37], [-2.3, 1.54, 24.15], [-4.32, 2.4, 23.93], [-4.25, 2.56, 21.63], [-2.3, 1.53, 22.02], [0.59, 2.45, 32.77], [-1.36, 3.43, 33.06], [-1.37, 3.43, 30.85], [0.57, 2.46, 30.64], [0.57, 2.46, 28.47], [-1.37, 3.43, 28.47], [-1.44, 3.34, 26.2], [0.63, 2.6, 26.33], [0.54, 2.38, 24.14], [-1.33, 3.5, 23.95], [-1.33, 3.4, 21.64], [0.56, 2.42, 21.9], [2.53, 6.34, 32.77], [0.59, 7.32, 33.06], [0.57, 7.32, 30.85], [2.52, 6.34, 30.64], [2.52, 6.35, 28.47], [0.57, 7.32, 28.47], [0.51, 7.24, 26.15], [2.57, 6.5, 26.37], [2.46, 6.31, 24.15], [0.57, 7.39, 23.87], [0.55, 7.47, 21.51], [2.47, 6.32, 22.02]], "relaxed_positions_A": [[-1.94, 5.83, 7.26], [-3.89, 5.83, 8.47], [-1.94, 7.78, 8.47], [-3.89, 3.89, 9.85], [-1.94, 3.89, 11.22], [-3.89, 5.83, 11.22], [-1.94, 5.83, 12.58], [-3.89, 5.83, 13.95], [-1.94, 3.89, 13.95], [-3.88, 3.9, 15.32], [-1.92, 3.91, 16.67], [-0.0, 5.84, 16.75], [-1.92, 5.84, 18.11], [-3.88, 5.84, 19.39], [-2.14, 3.83, 19.38], [-1.94, 9.72, 7.26], [-3.89, 9.72, 8.47], [-5.83, 3.89, 8.47], [-3.89, 7.78, 9.85], [-1.94, 7.77, 11.22], [-3.89, 9.72, 11.22], [-1.94, 9.72, 12.58], [-3.89, 9.72, 13.95], [-1.94, 7.78, 13.95], [-3.89, 7.76, 15.32], [-1.93, 7.78, 16.77], [-3.87, 1.97, 16.64], [-1.94, 9.72, 18.0], [-3.82, 9.86, 19.34], [-1.91, 7.75, 19.63], [-5.83, 5.83, 7.26], [0.0, 1.94, 8.47], [-5.83, 7.78, 8.47], [-7.77, 3.89, 9.85], [-5.83, 3.89, 11.22], [-0.0, 1.94, 11.22], [-5.83, 5.83, 12.58], [0.0, 1.94, 13.95], [-5.83, 3.89, 13.95], [-7.77, 3.89, 15.32], [-5.84, 3.88, 16.77], [-3.89, 5.83, 16.69], [-5.84, 5.82, 18.1], [-0.02, 2.07, 19.56], [-5.85, 3.91, 19.63], [1.94, 5.83, 7.26], [0.0, 5.83, 8.47], [1.95, 7.78, 8.47], [0.0, 3.89, 9.85], [-5.83, 7.77, 11.22], [-0.0, 5.83, 11.22], [1.94, 5.83, 12.58], [0.0, 5.83, 13.95], [1.94, 3.89, 13.95], [0.0, 3.89, 15.31], [1.92, 3.87, 16.66], [-3.91, 9.7, 16.65], [1.93, 5.84, 18.03], [0.03, 5.71, 19.57], [-5.63, 7.83, 19.37], [-1.94, 1.94, 7.26], [-3.89, 1.94, 8.47], [-1.94, 3.89, 8.47], [0.0, 7.78, 9.85], [1.94, 7.77, 11.22], [-0.0, 9.72, 11.22], [-1.94, 1.94, 12.58], [-3.89, 1.94, 13.95], [1.94, 7.78, 13.95], [-0.01, 7.78, 15.32], [1.94, 7.78, 16.65], [0.01, 1.93, 16.74], [-1.92, 1.94, 18.03], [-0.05, 9.57, 19.33], [1.95, 7.77, 19.36], [-4.34, 7.29, 32.8], [1.5, 4.37, 33.08], [1.48, 4.37, 30.87], [-4.35, 7.29, 30.66], [-4.35, 7.29, 28.49], [1.48, 4.38, 28.49], [1.6, 4.44, 26.24], [-4.33, 7.18, 26.43], [-4.34, 7.32, 24.2], [1.45, 4.36, 23.99], [1.49, 4.4, 21.65], [-4.33, 7.31, 22.1], [-6.28, 3.4, 32.8], [-0.45, 0.48, 33.08], [-0.46, 0.49, 30.87], [-6.29, 3.4, 30.66], [-6.29, 3.4, 28.49], [-0.46, 0.49, 28.49], [-0.41, 0.52, 26.08], [-6.29, 3.32, 26.35], [-6.3, 3.47, 24.17], [-0.47, 0.46, 23.81], [-0.45, 0.36, 21.48], [-6.26, 3.41, 21.81], [-3.36, 4.37, 32.8], [-5.31, 5.34, 33.08], [-5.32, 5.35, 30.87], [-3.38, 4.37, 30.66], [-3.37, 4.38, 28.49], [-5.32, 5.35, 28.49], [-5.38, 5.31, 26.16], [-3.39, 4.49, 26.43], [-3.39, 4.35, 24.2], [-5.31, 5.37, 23.9], [-5.3, 5.46, 21.63], [-3.4, 4.37, 22.1], [-0.45, 5.34, 32.8], [-2.39, 6.32, 33.08], [-2.4, 6.32, 30.87], [-0.46, 5.35, 30.66], [-0.46, 5.35, 28.49], [-2.4, 6.32, 28.49], [-2.34, 6.36, 26.15], [-0.44, 5.27, 26.35], [-0.45, 5.44, 24.18], [-2.42, 6.31, 23.89], [-2.43, 6.21, 21.62], [-0.45, 5.39, 21.81], [-1.42, 8.26, 32.8], [-3.36, 9.23, 33.08], [-3.37, 9.23, 30.87], [-1.43, 8.26, 30.66], [-1.43, 8.26, 28.49], [-3.37, 9.24, 28.49], [-3.48, 9.19, 26.22], [-1.44, 8.35, 26.35], [-1.43, 8.2, 24.17], [-3.35, 9.26, 23.95], [-3.44, 9.15, 21.61], [-1.46, 8.26, 21.81], [-2.39, 1.46, 32.8], [-4.33, 2.43, 33.08], [-4.35, 2.43, 30.87], [-2.4, 1.46, 30.66], [-2.4, 1.46, 28.49], [-4.35, 2.43, 28.49], [-4.25, 2.48, 26.21], [-2.39, 1.35, 26.4], [-2.39, 1.47, 24.15], [-4.37, 2.41, 23.95], [-4.27, 2.53, 21.59], [-2.36, 1.49, 22.03], [0.52, 2.43, 32.8], [-1.42, 3.4, 33.08], [-1.43, 3.4, 30.87], [0.51, 2.43, 30.66], [0.51, 2.43, 28.49], [-1.43, 3.4, 28.49], [-1.54, 3.35, 26.25], [0.5, 2.52, 26.35], [0.5, 2.35, 24.17], [-1.4, 3.43, 23.98], [-1.44, 3.38, 21.66], [0.5, 2.39, 21.82], [2.47, 6.31, 32.8], [0.53, 7.29, 33.08], [0.51, 7.29, 30.87], [2.46, 6.32, 30.66], [2.46, 6.32, 28.49], [0.51, 7.29, 28.49], [0.46, 7.27, 26.09], [2.44, 6.45, 26.4], [2.43, 6.32, 24.15], [0.52, 7.32, 23.81], [0.5, 7.42, 21.49], [2.41, 6.29, 22.03]], "largest_force_eV_per_A": 0.073}, "run_times": ["structure search with the learned potential PET-MAD and D3 (171 atoms): 324 s on 16 vCPUs (AMD EPYC).", "r²SCAN+rVV10 relaxation of a slab in our DFT code, 3 runs (75 to 171 atoms): 63 to 856 s each on 16 vCPUs (AMD EPYC, Intel Xeon).", "r²SCAN+rVV10 single point of a slab in our DFT code, 3 runs (75 to 171 atoms): 89 to 356 s each on 16 vCPUs (AMD EPYC)."]}